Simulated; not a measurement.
{"formula": "YNbO4", "space_group": "C2/c", "property": "shifts of the vibrations at Γ with pressure", "method": {"name": "harmonic modes at Γ, from force constants by perturbation theory in r²SCAN, in cells with 2% less and more volume, with the shape and atoms relaxed", "program": "The DFT code, with our own scripts for the modes and their slopes", "known_error": "In our tests on 14 insulators without moments, half of 62 measured slopes, all under 10 cm⁻¹ per GPa, were met within 0.4, and nine in ten within 1.1."}, "notes": ["A Grüneisen parameter is −d ln ν/d ln V, and a slope is that times the frequency over the bulk modulus, both at zero pressure and 0 K.", "In our tests, two codes' Grüneisen parameters differed by up to 0.15 for lines above 170 cm⁻¹, and mostly by up to 0.4 for those from 90 to 150, and none under 90 was compared. For a line near 90 cm⁻¹ that pressure softens fast, they were −5.9 and −4.4.", "Polar modes are taken at their transverse frequencies.", "The cell's angles change too, so the axes' changes needn't add up to the volume's.", "The remaining notes are on the crystal's structure and ground state.", "In a wide-gap oxide of Ti, V, Nb, Ta, Mo or W, the gap in r²SCAN is typically 0 to 15% below the measured edge of absorption, by our tests."], "values": {"highest_mode_slope_cm-1_per_GPa": 2.8, "highest_mode_gruneisen_parameter": 0.51, "least_gruneisen_parameter_of_modes_from_50_cm-1": -0.84, "modes": [{"frequency_cm-1": 131, "symmetry": "Ag", "allowed_in": "Raman", "gruneisen_parameter": 2.1, "slope_cm-1_per_GPa": 1.9, "kinetic_energy_and_motion": "Nb 57%, O 24%, Y 20%"}, {"frequency_cm-1": 173, "symmetry": "Bu", "allowed_in": "infrared", "gruneisen_parameter": -0.84, "slope_cm-1_per_GPa": -1.0, "kinetic_energy_and_motion": "O 92%"}, {"frequency_cm-1": 215, "symmetry": "Ag", "allowed_in": "Raman", "gruneisen_parameter": 2.53, "slope_cm-1_per_GPa": 3.7, "kinetic_energy_and_motion": "Y 75%, O 19%"}, {"frequency_cm-1": 238, "symmetry": "Ag", "allowed_in": "Raman", "gruneisen_parameter": 1.28, "slope_cm-1_per_GPa": 2.1, "kinetic_energy_and_motion": "O 95%; turns NbO₄ groups"}, {"frequency_cm-1": 325, "symmetry": "Ag", "allowed_in": "Raman", "gruneisen_parameter": 1.18, "slope_cm-1_per_GPa": 2.6, "kinetic_energy_and_motion": "O 98%; bends NbO₄ groups"}, {"frequency_cm-1": 337, "symmetry": "Ag", "allowed_in": "Raman", "gruneisen_parameter": 1.13, "slope_cm-1_per_GPa": 2.6, "kinetic_energy_and_motion": "O 83%; bends NbO₄ groups"}, {"frequency_cm-1": 460, "symmetry": "Ag", "allowed_in": "Raman", "gruneisen_parameter": 1.42, "slope_cm-1_per_GPa": 4.4, "kinetic_energy_and_motion": "O 99%; bends NbO₄ groups"}, {"frequency_cm-1": 687, "symmetry": "Ag", "allowed_in": "Raman", "gruneisen_parameter": 0.31, "slope_cm-1_per_GPa": 1.4, "kinetic_energy_and_motion": "O 87%; stretches Nb–O antisymmetrically"}, {"frequency_cm-1": 702, "symmetry": "Bg", "allowed_in": "Raman", "gruneisen_parameter": 0.69, "slope_cm-1_per_GPa": 3.3, "kinetic_energy_and_motion": "O 85%; stretches Nb–O antisymmetrically"}, {"frequency_cm-1": 811, "symmetry": "Ag", "allowed_in": "Raman", "gruneisen_parameter": 0.51, "slope_cm-1_per_GPa": 2.8, "kinetic_energy_and_motion": "O 95%; stretches Nb–O"}], "other_modes_as_cm-1_and_gruneisen_parameter": [[143, 2.4], [148, 3.9], [164, 1.9], [172, 2.31], [210, 2.04], [214, 2.16], [225, 2.07], [228, 1.79], [245, 1.09], [281, 0.79], [329, 1.5], [338, 1.87], [378, 1.77], [379, 1.5], [420, 1.18], [435, 1.53], [447, 0.89], [535, 1.23], [584, 0.27], [627, 0.71], [658, 0.62], [661, 0.7], [790, 0.48]], "bulk_modulus_GPa": 148, "percent_change_of_axes_for_1_percent_of_volume": {"a": 0.37, "b": 0.44, "c": 0.29}}, "structure": {"cell": {"a": 7.084, "b": 10.985, "c": 5.093, "beta": 131.81}, "sites": [["Y", "4e", 0, 0.1285, 0.25], ["Nb", "4e", 0, 0.6081, 0.25], ["O", "8f", 0.1604, 0.2896, 0.6617], ["O", "8f", 0.2469, 0.4675, 0.2017]], "relaxed_in": "r²SCAN", "starting_structure": "a measured one from the Crystallography Open Database"}, "ground_state": {"method": "r²SCAN", "program": "dft", "energy_above_hull_meV_per_atom": 0, "magnetic_order": "none"}, "notes_on_the_results": {"notes": ["A separate calculation of its harmonic spectrum, by frozen waves, found no imaginary mode at its own wavevectors."]}, "run_times": {"this_property": ["r²SCAN relaxation in a fixed cell, 9 runs (12 atoms, 288 k-points): from 9 s (3 steps) to 64 s (7 steps) on 16 vCPUs (AMD EPYC), summing to 4.2 min.", "r²SCAN DFPT Γ-point phonons with their ground state, 3 runs (12 atoms, 75 k-points): 4.2 to 6.5 min each on 16 vCPUs (Intel Xeon), summing to 17 min.", "Together these used 5.6 vCPU-hours."]}}